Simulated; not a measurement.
{"formula": "TmMoO4F", "space_group": "C2/m", "property": "point defect", "of": {"defect": "S on F's site"}, "method": {"name": "HSE06 supercell at one k-point, with the atoms held where r²SCAN left them after a search in PBEsol, and corrected for its size", "program": "VASP 6.6.1, with our DFT code for the band gap and the permittivities, and pydefect 0.10.1 for the correction"}, "notes": ["Charges from +3 to −1 were calculated, in a supercell of 56 atoms whose images lie 9.7 Å apart. There, at one mean-value k-point, away from Γ, VASP relaxed 20 defect structures with PBEsol, and then, with r²SCAN, the best at each charge that the defect held. A relaxation stops, often at its first step in the second functional, once it is predicted to gain under 4 meV more in the first or 8 meV in the second, and that gain is counted. One that runs out of steps may have up to 50 meV left. The size correction (after Kumagai and Oba) uses a static permittivity of 7.5 to 9.8 by axis.", "In such a compound of Mo, HSE06's gap may be too wide as well as too narrow, and the levels' depths err with it.", "The remaining notes are on the crystal's structure and ground state.", "Tm is calculated as trivalent, with its 4f electrons held in the core, so their moment and levels are left out. Its PAW file is pslibrary's, regenerated with an added f projector that was set by agreement with VASP.", "Tm's empty 4f level may really lie below the conduction band, and narrow the gap.", "The gap in r²SCAN is usually too narrow, unless a real 4f level lies inside it."], "caution": "Some of these results are doubtful; see the notes after them.", "values": {"host_band_gap_eV": 5.22, "stable_charges": [3, 2, 1, -1], "further_charges_may_be_stable": true, "transition_levels": [{"charges": "+3/+2", "above_valence_band_eV": 1.87, "below_conduction_band_eV": 3.35}, {"charges": "+2/+1", "above_valence_band_eV": 2.24, "below_conduction_band_eV": 2.98}, {"charges": "+1/-1", "above_valence_band_eV": 3.52, "below_conduction_band_eV": 1.7}]}, "structure": {"cell": {"a": 9.344, "b": 7.185, "c": 6.868, "beta": 108.5}, "sites": [["Tm", "4i", 0.2017, 0, 0.1052], ["Mo", "4i", 0.3475, 0, 0.7195], ["O", "4i", 0.2605, 0, 0.4548], ["O", "4i", 0.4563, 0, 0.2215], ["O", "8j", 0.2094, 0.3082, 0.158], ["F", "4i", 0.0128, 0, 0.8287]], "relaxed_in": "r²SCAN", "starting_structure": "a calculated one from the Open Quantum Materials Database"}, "ground_state": {"method": "r²SCAN", "program": "our DFT code", "energy_above_hull_meV_per_atom": 28, "magnetic_order_without_4f_moments": "none"}, "notes_on_the_results": {"notes": ["VASP then ran HSE06 on five of the defect's structures and on the perfect cell, with the atoms held. Those are the states that were stable in r²SCAN or might become so, and the hybrid hasn't tested any other charge. The valence-band top is the perfect cell's highest level, moved by r²SCAN's step from its k-point to the true top, and the gap of 5.2 eV is HSE06's by our DFT code. The 4f electrons of Tm are held in the core, so any band edge, level or trapping that they would bring is left out.", "As the Fermi level rises through the gap, the defect's charge goes from +3 to +2, then +1, then −1. (+3/+2) lies 1.87 eV above the valence-band top and 3.35 eV below the conduction-band bottom. (+2/+1) lies 2.24 eV above the valence-band top and 2.98 eV below the conduction-band bottom. (+1/−1) lies 3.52 eV above the valence-band top and 1.70 eV below the conduction-band bottom. It takes more than one electron at once (negative U), and there the charge 0 lies 0.13 eV higher.", "Counting from the valence-band top, the study from r²SCAN's energies, in the same gap, has (+3/+2) at 1.68 eV; (+2/+1) at 2.19 eV; (+1/−1) at 3.39 eV.", "At a charge of −1, it has 1 Mo at 2.59 Å, 2 Tm at 2.66 to 2.73 Å, 4 O at 2.89 to 3.06 Å and 1 F at 3.05 Å, where F had 2 Tm at 2.14 to 2.19 Å, 1 F at 2.44 Å and 3 O at 2.67 to 3.06 Å, and lies 1.2 Å off the site. At a charge of +1, it has 1 O at 1.74 Å, where F had 2 Tm at 2.14 to 2.19 Å and 1 F at 2.44 Å (of which 2 Tm are now 3.22 to 3.47 Å away and 1 F is now 3.23 Å away), and lies 1.9 Å off the site, and 2 F atoms have moved 0.6 to 0.7 Å towards the defect's site. At a charge of +2, with one unpaired electron and 64% of the atoms' spin on one S, it has 1 O at 1.63 Å, where F had 2 Tm at 2.14 to 2.19 Å and 1 F at 2.44 Å (of which 2 Tm are now 3.84 to 4.01 Å away and 1 F is now 3.09 Å away), and lies 2.4 Å off the site, and one F atom has moved 1.3 Å towards the defect's site. At a charge of +3, it has 2 O at 1.64 to 1.68 Å, where F had 2 Tm at 2.14 to 2.19 Å and 1 F at 2.44 Å (of which 2 Tm are now 3.69 to 3.86 Å away and 1 F is now 3.07 Å away), and lies 2.0 Å off the site, and 2 O atoms have moved 0.9 to 1.2 Å towards the defect's site.", "No charge more positive than +3 was calculated, though it may reach one, so a level may be missing. At a charge of +2 and +3 it has moved so far that it is really an interstitial beside a vacancy. Only the nearest neighbours are listed, so longer bonds may be left out.", "The remaining notes are on the crystal's structure and ground state.", "The crystal lies 28 meV per atom above another structure of this formula, one from the Materials Project in space group P2_1/c."], "on_the_method": {"known_error": "Only two deep acceptors' levels were checked, which were 0.06 and 0.13 eV deeper than measured."}}, "run_times": {"this_property": ["Our DFT code, r²SCAN single point (14 atoms, 48 k-points): 11 s on 4 vCPUs (Intel Xeon).", "Our DFT code, HSE06 single point with band energies (14 atoms, 30 k-points, bands at 3 k-points): 58 s on 16 vCPUs (Intel Xeon).", "Our DFT code, r²SCAN single point with band energies (14 atoms, 105 k-points, bands at 4 k-points): 32 s on 4 vCPUs (Intel Xeon).", "Our DFT code, r²SCAN DFPT Γ-point phonons, permittivity and Born charges with their ground state (14 atoms, 48 k-points): 4.7 min on 16 vCPUs (AMD EPYC).", "pydefect, finite-size charge corrections, 24 runs: 2 to 3 s each on 4 vCPUs, summing to 60 s.", "Its runs, timed or not, include those on the perfect crystal, and the semilocal search for the defect's structures."]}}